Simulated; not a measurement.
{"title": "Electromigration barriers: the Lu adatom on LuSi(001)", "crystal": {"formula": "LuSi", "structure": "CrB type", "space group": "Cmcm (63)", "r²SCAN conventional cell's edges in Å, and its angles": [4.135, 10.232, 3.748, 90.0, 90.0, 90.0]}, "face": "An ideal cut, bare and relaxed, with no search for a reconstruction or segregation. It has Lu and Si outermost.", "method": "Plane-wave PAW DFT, in a periodic slab of 60 atoms, 9.5 Å thick, with its lowest layers held, about 15 Å of vacuum and a dipole correction, at the perfect crystal's lattice at 0 K, with no spin–orbit coupling or zero-point energy. The learned potential PET-MAD proposed the starting structures, and gives none of the values. Structures and vibrations are r²SCAN's, without spin, with 0.25 eV of Gaussian smearing and k-points about 0.20 Å⁻¹ apart. Energies are single points on an interpolated mesh that is twice as fine, extrapolated from 0.15 eV of smearing to none, each with a search for lower electronic and magnetic states at 0.31 Å⁻¹. PBEsol and RPBE take those structures, scaled to their own volumes of the crystal. The smooth cutoff's middle is 360 eV in r²SCAN and 360 eV in the others.", "lab_check": "This method missed its lab check. The main method differed from 11 measured barriers of a metal's own adatom, on faces of Al, Cu, Ir, Rh and W, by 22% on average (9 too high), and gave no value for 1 more. Our limit for passing is 20%. Vacancies, formation energies and compounds' faces are unchecked.", "our_tests": "In r²SCAN, on pure metals, larger slabs moved 47 defects' easiest barriers on average by 5% of their mean size (0.29 eV at most, and 8 by over 10%), their formation energies by 10% (0.22 eV, and 22), and 39 activation energies by 4% (0.28 eV, and 7). Denser k-points moved barriers and activation energies by under 1% on average, and δD's prefactor by up to twofold. Compounds' faces weren't tested so. A search can miss a lower form or route. ", "about": "As this defect travels it carries 1 Lu atom with it. A migration barrier is the highest saddle of the lowest route found on which the defect advances without end, over the lowest form that has the same atoms, which needn't lie on that route. How much it carries depends on its number too, so the activation energy adds its formation energy, with atoms taken from or given to the bulk. That is an effective energy at 300 °C, with the chemical potentials that the bulk's single defects set at the exact composition. δD is its number per area in equilibrium, with its vibrations' entropy, times its diffusion coefficient and an atom's volume, on a terrace with no steps or thermal expansion. Neither δD nor the activation energy is given where it forms for under 0.15 eV in this slab, since a face with so cheap a defect wouldn't stay as it was cut. Rates are from classical harmonic transition-state theory, with the forms in equilibrium with each other, and are poor for barriers under about 0.15 eV. All methods use r²SCAN's vibrations of all the free atoms, in which any mode under 0.4 THz counts as that, but for a saddle's unstable one. Diffusion is that of a walk on the listed hops. A hop with no prefactor of its own takes that of r²SCAN's limiting one, and a form with no vibrations of its own takes the entropy of r²SCAN's lowest. The walk's count of parallel paths can be threefold off. The temperatures stand for a working chip, an accelerated test and the hottest step in making its wiring, at zero pressure. The current's force isn't calculated here. Lengths are in Å, volumes in Å³, charges in e and moments in μB. Bader charges are rough, and are left out where the program found their basins unstable.", "search": {"about": "The potential tried the extra atom's hops, alone and in exchange with a neighbour. The defect could have at most two further misplaced atoms or empty sites, within about 5 Å, and no deeper than 1.6 Å. That width left out its displaced neighbours. A second search, from another seed, went on from the first. It sought no saddle over 7 eV. r²SCAN screened the likely hops by single points, and refined the lowest routes by climbing-image elastic bands.", "on the potential": {"forms": 3, "elastic bands": 22}, "in r²SCAN": {"single points": 7, "relaxations": 2, "elastic bands": 3}}, "supercell": [[10.3378, 5.1158, 0.0], [0.0, 10.2317, 0.0], [0.0, 0.0, 24.0]], "top layers of the clean face, in r²SCAN": {"Si": {"mean Bader charge": -1.44}, "Lu": {"mean Bader charge": 1.53}}, "forms, with energies over each method's lowest": [{"form": 1, "energy, eV": {"r²SCAN": 0.0, "PBEsol": 0.0, "RPBE": 0.0}, "in r²SCAN": {"parts": [{"part": "Lu adatom", "height over the top": 1.51, "straight beneath": "Lu, 3.4 down", "neighbours": {"Si": "2 at 2.71", "Lu": "1 at 3.41, 3 at 3.44"}, "Bader charge": 0.7}], "structure": {"elements, in order": "Si10Lu10Si20Lu21", "positions": [[2.0676, 11.0367, 6.5], [4.1351, 4.3109, 8.3742], [4.1351, 5.9208, 6.5], [6.2027, 9.4267, 8.3742], [6.2027, 11.0367, 6.5], [8.2702, 4.3109, 8.3742], [8.2702, 5.9208, 6.5], [0.0, 4.3109, 8.3742], [0.0, 5.9208, 6.5], [2.0676, 9.4267, 8.3742], [2.0676, 3.6795, 6.5], [4.1351, 11.668, 8.3742], [4.1351, 8.7953, 6.5], [6.2027, 6.5521, 8.3742], [6.2027, 3.6795, 6.5], [8.2702, 11.668, 8.3742], [8.2702, 8.7953, 6.5], [0.0, 1.4363, 8.3742], [0.0, 8.7953, 6.5], [2.0676, 6.5521, 8.3742], [2.0675, 11.0384, 10.3064], [4.1416, 4.3113, 12.1816], [2.0676, 11.018, 14.0612], [4.1529, 4.5257, 16.0594], [4.1356, 5.9185, 10.3056], [6.2054, 9.4494, 12.1702], [4.1523, 5.9481, 14.0725], [6.2292, 9.6529, 16.0424], [6.2033, 11.0406, 10.3014], [8.2675, 4.3336, 12.1703], [6.1945, 11.0496, 14.0906], [8.2435, 4.5369, 16.0423], [8.2697, 5.9248, 10.3014], [-0.0064, 4.3113, 12.1816], [8.2783, 5.9338, 14.0907], [-0.0178, 4.5257, 16.0595], [-0.0005, 5.9185, 10.3056], [2.0675, 9.4472, 12.1726], [-0.0171, 5.9482, 14.0725], [2.0678, 9.5545, 15.9833], [2.0676, 3.6793, 10.3043], [4.137, 11.6865, 12.1785], [2.0676, 3.7051, 14.1223], [4.0929, 11.6166, 15.9654], [4.1352, 8.7971, 10.3], [6.2127, 6.5798, 12.1783], [4.1581, 8.8329, 14.0972], [6.2197, 6.605, 15.9108], [6.2012, 3.6841, 10.2997], [8.2603, 11.6957, 12.1785], [6.2111, 3.7228, 14.1036], [8.2529, 11.7207, 15.9107], [8.2717, 8.8, 10.2997], [-0.002, 1.4549, 12.1785], [8.2616, 8.8386, 14.1037], [0.0423, 1.3846, 15.9652], [-0.0001, 8.7971, 10.3001], [2.0676, 6.5535, 12.1833], [-0.023, 8.833, 14.0976], [2.0678, 6.633, 15.8641], [2.0676, 3.6689, 17.5593]]}}}], "hops, with energies likewise": [{"hop": 1, "from form": 1, "to form": 1, "moves": ["Lu goes 3.49 Å, from off the sites to Lu's site", "Lu goes 3.49 Å, from Lu's site to off the sites"], "saddle, eV": {"r²SCAN": 1.58, "PBEsol": 1.39, "RPBE": 1.5}, "r²SCAN Vineyard prefactor from form 1, THz": 11.0}, {"hop": 2, "from form": 1, "to form": 1, "moves": ["Lu goes 5.52 Å"], "saddle, eV": {"r²SCAN": 1.61, "PBEsol": 1.65, "RPBE": 1.42}, "r²SCAN Vineyard prefactor from form 1, THz": 8.6}], "directions": {"along [100]": {"the hops in one period of r²SCAN's route, each in some orientation and sense": [1], "limiting hop": {"r²SCAN": 1, "PBEsol": 1, "RPBE": 2}, "migration barrier, eV": {"r²SCAN": 1.58, "PBEsol": 1.39, "RPBE": 1.42, "spread": "0.19 eV, or 13% of their mean size"}, "activation energy, with its formation, eV": {"r²SCAN": 3.22, "PBEsol": 2.92, "RPBE": 2.87, "spread": "0.35 eV, or 12% of their mean size"}, "rates": {"r²SCAN unstable mode, i THz": 0.1, "r²SCAN Vineyard prefactor from form 1, in the fixed cell, THz": 11.0, "prefactor in a method with another limiting hop or lowest form, from r²SCAN's vibrations of those, as used, THz": {"RPBE": 8.6}, "log10 of the passages over one such saddle each way, per second, over the number of defects in the lowest form": {"100 °C": {"r²SCAN": -8.3, "PBEsol": -5.8, "RPBE": -6.2, "spread": 2.5}, "300 °C": {"r²SCAN": -0.8, "PBEsol": 0.8, "RPBE": 0.5, "spread": 1.6}, "400 °C": {"r²SCAN": 1.2, "PBEsol": 2.6, "RPBE": 2.3, "spread": 1.4}}}, "log10 of the defect's own diffusion coefficient at 300 °C, in cm²/s": {"r²SCAN": -15.5, "PBEsol": -14.0, "RPBE": -14.4}, "log10 of δD, in cm³/s": {"100 °C": {"r²SCAN": -52.9, "PBEsol": -48.7, "RPBE": -48.5, "spread": 4.4}, "300 °C": {"r²SCAN": -37.7, "PBEsol": -35.0, "RPBE": -34.9, "spread": 2.8}, "400 °C": {"r²SCAN": -33.5, "PBEsol": -31.2, "RPBE": -31.1, "spread": 2.4}}, "limiting saddle, in r²SCAN": {"moving atoms": [{"element": "Lu", "off the straight line": 0.62, "neighbours": {"Si": "1 at 2.88, 1 at 2.93, 1 at 2.95, 1 at 3.26", "Lu": "1 at 3.09, 1 at 3.16, 1 at 3.18"}, "Bader charge": 1.06}, {"element": "Lu", "off the straight line": 0.64, "neighbours": {"Si": "1 at 2.88, 2 at 2.98, 1 at 3.17", "Lu": "1 at 3.06, 1 at 3.16, 1 at 3.18"}, "Bader charge": 1.05}], "structure": {"elements, in order": "Si10Lu10Si20Lu21", "positions": [[2.0676, 11.0367, 6.5], [4.1351, 4.3109, 8.3742], [4.1351, 5.9208, 6.5], [6.2027, 9.4267, 8.3742], [6.2027, 11.0367, 6.5], [8.2702, 4.3109, 8.3742], [8.2702, 5.9208, 6.5], [0.0, 4.3109, 8.3742], [0.0, 5.9208, 6.5], [2.0676, 9.4267, 8.3742], [2.0676, 3.6795, 6.5], [4.1351, 11.668, 8.3742], [4.1351, 8.7953, 6.5], [6.2027, 6.5521, 8.3742], [6.2027, 3.6795, 6.5], [8.2702, 11.668, 8.3742], [8.2702, 8.7953, 6.5], [0.0, 1.4363, 8.3742], [0.0, 8.7953, 6.5], [2.0676, 6.5521, 8.3742], [2.0761, 11.0336, 10.3268], [4.1353, 4.3542, 12.1119], [1.9968, 11.0539, 14.1681], [4.14, 4.526, 15.9983], [4.1356, 5.9462, 10.2789], [6.1834, 9.4474, 12.2397], [4.1361, 6.0117, 14.066], [6.3766, 9.6494, 16.1431], [6.1947, 11.034, 10.328], [8.2736, 4.2974, 12.1323], [6.2717, 11.0677, 14.1864], [8.0879, 4.294, 16.0351], [8.2697, 5.9121, 10.2919], [-0.0053, 4.296, 12.1322], [8.1967, 5.8594, 14.0447], [0.1904, 4.2948, 16.0311], [0.0001, 5.9112, 10.2924], [2.0889, 9.4456, 12.2355], [0.0786, 5.8566, 14.0406], [1.8853, 9.6226, 16.1248], [2.0691, 3.6733, 10.2788], [4.1367, 11.6929, 12.2137], [2.0931, 3.7153, 13.9451], [5.7595, 12.4987, 16.7473], [4.1366, 8.807, 10.3122], [6.1873, 6.5838, 12.1578], [4.139, 8.99, 14.3288], [6.2038, 6.5242, 15.908], [6.2013, 3.6736, 10.279], [8.2813, 11.6619, 12.1754], [6.1752, 3.7179, 13.9478], [8.5639, 11.5642, 15.9418], [8.2479, 8.7952, 10.3027], [-0.0137, 1.4301, 12.1732], [8.2956, 8.8005, 14.0919], [-0.2776, 1.3373, 15.939], [0.0213, 8.7944, 10.302], [2.0848, 6.5817, 12.1536], [-0.027, 8.7957, 14.0852], [2.0695, 6.5202, 15.9082], [2.5993, 2.1938, 16.69]]}}}, "across [100]": {"the hops in one period of r²SCAN's route, each in some orientation and sense": [2], "limiting hop": {"r²SCAN": 2, "PBEsol": 2, "RPBE": 2}, "migration barrier, eV": {"r²SCAN": 1.61, "PBEsol": 1.65, "RPBE": 1.42, "spread": "0.23 eV, or 15% of their mean size"}, "activation energy, with its formation, eV": {"r²SCAN": 3.25, "PBEsol": 3.18, "RPBE": 2.87, "spread": "0.38 eV, or 12% of their mean size"}, "rates": {"r²SCAN unstable mode, i THz": 0.6, "r²SCAN Vineyard prefactor from form 1, in the fixed cell, THz": 8.6, "log10 of the passages over one such saddle each way, per second, over the number of defects in the lowest form": {"100 °C": {"r²SCAN": -8.8, "PBEsol": -9.4, "RPBE": -6.2, "spread": 3.2}, "300 °C": {"r²SCAN": -1.2, "PBEsol": -1.6, "RPBE": 0.5, "spread": 2.1}, "400 °C": {"r²SCAN": 0.9, "PBEsol": 0.5, "RPBE": 2.3, "spread": 1.8}}}, "log10 of the defect's own diffusion coefficient at 300 °C, in cm²/s": {"r²SCAN": -15.5, "PBEsol": -15.9, "RPBE": -13.8}, "log10 of δD, in cm³/s": {"100 °C": {"r²SCAN": -52.9, "PBEsol": -51.9, "RPBE": -47.8, "spread": 5.1}, "300 °C": {"r²SCAN": -37.6, "PBEsol": -36.9, "RPBE": -34.3, "spread": 3.3}, "400 °C": {"r²SCAN": -33.4, "PBEsol": -32.8, "RPBE": -30.6, "spread": 2.8}}, "limiting saddle, in r²SCAN": {"moving atoms": [{"element": "Lu", "off the straight line": 1.29, "neighbours": {"Si": "1 at 2.66", "Lu": "1 at 3.29, 1 at 3.56"}, "Bader charge": 0.44}], "structure": {"elements, in order": "Si10Lu10Si20Lu21", "positions": [[2.0676, 11.0367, 6.5], [4.1351, 4.3109, 8.3742], [4.1351, 5.9208, 6.5], [6.2027, 9.4267, 8.3742], [6.2027, 11.0367, 6.5], [8.2702, 4.3109, 8.3742], [8.2702, 5.9208, 6.5], [0.0, 4.3109, 8.3742], [0.0, 5.9208, 6.5], [2.0676, 9.4267, 8.3742], [2.0676, 3.6795, 6.5], [4.1351, 11.668, 8.3742], [4.1351, 8.7953, 6.5], [6.2027, 6.5521, 8.3742], [6.2027, 3.6795, 6.5], [8.2702, 11.668, 8.3742], [8.2702, 8.7953, 6.5], [0.0, 1.4363, 8.3742], [0.0, 8.7953, 6.5], [2.0676, 6.5521, 8.3742], [2.0688, 11.0366, 10.3072], [4.1353, 4.3153, 12.1688], [2.0618, 11.0303, 14.0832], [4.166, 4.3995, 15.9578], [4.1346, 5.9097, 10.3105], [6.2045, 9.436, 12.1779], [4.1383, 5.9151, 14.0926], [6.2167, 9.6381, 16.0472], [6.2019, 11.0365, 10.3065], [8.2786, 4.3195, 12.1674], [6.2074, 11.0215, 14.0858], [8.2676, 4.5046, 16.0394], [8.27, 5.9225, 10.3032], [-0.0074, 4.3157, 12.1714], [8.269, 5.9037, 14.0922], [0.0057, 4.5121, 16.0503], [0.0012, 5.9218, 10.3056], [2.0662, 9.4401, 12.177], [-0.0102, 5.8989, 14.0899], [2.0529, 9.6524, 16.0443], [2.0651, 3.682, 10.3043], [4.1356, 11.6753, 12.1852], [2.0446, 3.7055, 14.0977], [4.1376, 11.6245, 15.9373], [4.1353, 8.7932, 10.3046], [6.2095, 6.5662, 12.1852], [4.1369, 8.8238, 14.1266], [6.2116, 6.5783, 15.9573], [6.2046, 3.681, 10.3013], [8.2725, 11.6819, 12.1794], [6.2318, 3.6964, 14.0773], [8.2748, 11.6606, 15.9389], [8.2687, 8.7947, 10.2952], [-0.0045, 1.452, 12.1796], [8.2697, 8.8142, 14.1125], [-0.0078, 1.4343, 15.9358], [0.0021, 8.7947, 10.2948], [2.0595, 6.5656, 12.1938], [-0.004, 8.82, 14.1057], [2.0359, 6.6302, 15.911], [3.8611, 5.45, 18.3866]]}}}}, "for reference, copper's adatom on (111), calculated alike": {"migration barrier, eV": {"r²SCAN": 0.05, "PBEsol": 0.05, "RPBE": 0.05}, "activation energy, with its formation, eV": {"r²SCAN": 0.94, "PBEsol": 0.99, "RPBE": 0.75}}, "doubts": ["Some of these results are doubtful; see the notes after them."], "notes_on_the_results": {"doubts": ["The search found other magnetic states, lower by up to 0.04 eV in r²SCAN. Their energies are used, but their structures weren't relaxed again. r²SCAN tends to overstate metals' magnetism.", "In r²SCAN the Si adatom on (001) forms for under 0.15 eV, so in equilibrium this face wouldn't stay as it was cut."]}, "run_times": ["r²SCAN relaxation of the crystal, and its stresses in each functional, in the DFT code (4 atoms): 109 s on 16 vCPUs (AMD EPYC).", "r²SCAN relaxation of the clean face in the DFT code (12 atoms): 16 s on 16 vCPUs (AMD EPYC).", "r²SCAN relaxation, 3 runs (60 to 61 atoms): 8 to 12 s each on one H100.", "r²SCAN single point, with a search for lower electronic states, in the DFT code, 4 runs (60 to 61 atoms): 22 to 72 s each on one H100.", "PBEsol single point, with a search for lower electronic states, in the DFT code, 4 runs (60 to 61 atoms): 13 to 18 s each on one H100.", "RPBE single point, with a search for lower electronic states, in the DFT code, 4 runs (60 to 61 atoms): 14 to 16 s each on one H100.", "r²SCAN vibrations in the DFT code (60 atoms): 58 s on one H100.", "search for forms and paths on a learned potential, 2 runs (61 atoms): 239 to 243 s each on 16 vCPUs (AMD EPYC).", "r²SCAN single points on proposed structures in the DFT code, 3 runs (61 atoms): 15 to 24 s each on one H100.", "r²SCAN climbing-image elastic band in the DFT code, 4 runs (61 atoms): 35 to 45 s each on one H100.", "r²SCAN vibrations, for some of the atoms, in the DFT code, 8 runs (61 atoms): 100 to 139 s each on one H100."]}